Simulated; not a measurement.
{"formula": "Ba3Sc2O5Se", "space_group": "P4/mmm", "property": "Seebeck coefficient against doping and temperature", "of": {"carriers": "electrons"}, "method": {"name": "Boltzmann equation at a constant relaxation time, on r²SCAN's bands with spin–orbit coupling", "program": "The DFT code and BoltzTraP2 26.3.1", "known_error": "In our only tests with gaps over 1 eV in r²SCAN, on three oxides and TiCoSb, whose gaps reach 2.2 eV, it fell short of all 14 measured coefficients, typically by a third. Our checks add no k-points between the lines that a note describes, so a value can occasionally be off by several times what they show, above all where many bands cross near an edge, as in a supercell."}, "notes": ["Each mass is that of one parabolic band with as many electrons and the same conductivity or Seebeck coefficient.", "The values without an axis are for grains of all orientations side by side.", "While one sign of carrier conducts, the coefficient depends on how the relaxation time changes with energy, and not on its length. The second set of values has scattering in proportion to the density of states, which in doped crystals missed measurements by more, nearly always falling short, and sometimes had the wrong sign.", "Doping only moves the Fermi level in the static crystal's bands, which is crude at 10²¹ per cm³. Phonon drag and polarons are left out, and whether the crystal can be so doped or so heated isn't calculated.", "The remaining notes are on the crystal's structure and ground state.", "The gap in r²SCAN is typically 20 to 30% too narrow, by our tests."], "values": {"net_doping_per_cm3": [1e+18, 1e+19, 1e+20, 1e+21], "seebeck_coefficient_microvolt_per_K": {"300 K": [-439, -246, -95, -28], "600 K": [-545, -349, -173, -55], "900 K": [-610, -413, -227, -79]}, "seebeck_coefficient_with_scattering_by_density_of_states_microvolt_per_K": {"300 K": [-390, -199, -47, -5], "600 K": [-475, -279, -102, -13], "900 K": [-531, -334, -148, -22]}, "seebeck_coefficient_by_axis_microvolt_per_K": {"a": {"300 K": [-440, -248, -97, -36], "600 K": [-550, -354, -179, -68], "900 K": [-621, -424, -238, -97]}, "c": {"300 K": [-438, -245, -93, -18], "600 K": [-540, -344, -167, -35], "900 K": [-599, -402, -213, -51]}}, "conductivity_over_relaxation_time_1e18_per_ohm_m_s": {"300 K": [0.045, 0.45, 4.2, 31], "600 K": [0.042, 0.42, 4.0, 30], "900 K": [0.038, 0.38, 3.7, 27]}, "conductivity_over_relaxation_time_by_axis_1e18_per_ohm_m_s": {"a": {"300 K": [0.033, 0.33, 3.2, 27], "600 K": [0.032, 0.32, 3.1, 26], "900 K": [0.03, 0.3, 2.9, 25]}, "c": {"300 K": [0.068, 0.67, 6.3, 40], "600 K": [0.062, 0.62, 5.8, 37], "900 K": [0.055, 0.55, 5.2, 32]}}, "fermi_level_above_the_conduction_band_bottom_eV": {"300 K": [-0.07, 0.0, 0.11, 0.37], "600 K": [-0.19, -0.07, 0.08, 0.36], "900 K": [-0.35, -0.17, 0.04, 0.34]}, "conductivity_mass_in_electron_masses": {"300 K": [0.63, 0.63, 0.67, 0.9], "600 K": [0.67, 0.67, 0.7, 0.94], "900 K": [0.73, 0.74, 0.77, 1.0]}, "seebeck_mass_in_electron_masses": {"300 K": [0.66, 0.66, 0.73, 0.94], "600 K": [0.74, 0.75, 0.82, 0.92], "900 K": [0.83, 0.83, 0.87, 0.92]}, "highest_power_factor_over_relaxation_time_1e10_W_per_m_K2_s": {"300 K": 4.5, "600 K": 14, "900 K": 23}, "doping_at_that_power_factor_per_cm3": {"300 K": 3e+20, "600 K": 3e+20, "900 K": 3e+20}, "seebeck_coefficient_at_that_power_factor_microvolt_per_K": {"300 K": -63, "600 K": -113, "900 K": -142}, "with_a_coefficient_of_at_least_100_microvolt_per_K": {"highest_power_factor_over_relaxation_time_1e10_W_per_m_K2_s": {"300 K": 3.8}, "doping_at_that_power_factor_per_cm3": {"300 K": 9e+19}, "seebeck_coefficient_at_that_power_factor_microvolt_per_K": {"300 K": -100}}, "gap_of_these_bands_eV": 2.73}, "structure": {"cell": {"a": 4.169, "c": 11.54}, "sites": [["Ba", "1a", 0, 0, 0], ["Ba", "2g", 0, 0, 0.3431], ["Sc", "2h", 0.5, 0.5, 0.1713], ["O", "1c", 0.5, 0.5, 0], ["O", "4i", 0, 0.5, 0.195], ["Se", "1d", 0.5, 0.5, 0.5]], "relaxed_in": "r²SCAN", "starting_structure": "a calculated one, made by putting other elements into a structure from the Materials Project or the Crystallography Open Database and relaxing it with the learned potential PET-OMat"}, "ground_state": {"method": "r²SCAN", "program": "dft", "energy_above_hull_meV_per_atom": 0, "magnetic_order": "none"}, "notes_on_the_results": {"notes": ["The bands have a gap of 2.73 eV, against a gap of 2.87 eV without spin–orbit coupling.", "Within 0.3 eV of their bottom, the conduction bands have minima at M (one valley) and at Γ (one valley, 0.15 eV higher). Valleys with a barrier of under 15 meV between them count as one. Where two bands cross, the interpolation can make the crossing look like a valley.", "The sums count the calculated bands' states within 1.2 eV of the band edges, with BoltzTraP2's limit on the Fermi function's argument (fd._FD_XMAX) set to 60. For the second set, our script finds the mean squared velocity at each energy in bins of 0.005 meV, on up to eight randomly shifted k-meshes.", "BoltzTraP2 interpolated the bands from 478 k-points that symmetry leaves distinct, and misses further points near the edges by about 1 meV. The crystal's lattice planes lie up to 11.5 Å apart, so each k-point near a band edge was put on a line of 16 across the zone, at right angles to those planes. As a check, the sums were repeated with lines of half as many, and with a Fourier series that is smoother from one line to the next, each time with other random shifts. That changes the given tables of Seebeck coefficients and conductivities by 1% or less, with a coefficient's size taken as at least 86 μV/K and at most 500.", "The highest power factor is sought among the dopings of 10¹⁷ to 10²¹ per cm³ that give the coefficient the carriers' own sign, and leave the Fermi level within 0.5 eV of the gap. At 300 K its coefficient is under 100 μV/K in size, so the carriers' own conduction of heat would leave a poor thermoelectric."]}, "run_times": {"this_property": ["r²SCAN+SOC single point with band energies, 3 runs (11 atoms, 50 k-points): from 12 s (bands at 23 k-points) to 23 s (bands at 30 k-points) on 16 vCPUs (Intel Xeon), summing to 55 s.", "r²SCAN+SOC single point with band energies, 2 runs (11 atoms, 50 k-points): 37 s (bands at 187 k-points) and 44 s (bands at 188 k-points) on 16 vCPUs (Intel Xeon).", "BoltzTraP2, band interpolation and Boltzmann transport, 3 runs (11 atoms, 10 bands): from 22 s (259 irreducible k-points) to 32 s (478 irreducible k-points) on 4 vCPUs (Intel Xeon), summing to 79 s.", "BoltzTraP2, band interpolation and search for valleys (11 atoms, 10 bands, 109 irreducible k-points): 2 s on 4 vCPUs (AMD EPYC).", "Together these used 42 vCPU-minutes."]}}